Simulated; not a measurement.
{"formula": "Eu2Cu(SO4)2(TeO3)2", "space_group": "P-1", "property": "surface energy and work function", "of": {"face": "(0 1 0)", "termination": "O, with O at 0.15 Å and EuSO2Te at 1.24 Å beneath it as cut"}, "method": {"name": "r²SCAN on a slab", "program": "dft", "known_error": "In our r²SCAN tests on four faces of Fe and Ni, work functions were 0.25 to 1.0 eV too low, and Fe's mean surface energy matched measurement; other magnets' are untested."}, "notes": ["The slab was started in the crystal's magnetic order, and no other was tried at the face.", "Its f electrons can settle in other orbitals than the crystal's, which isn't checked directly. In our tests that moved a metal's surface energy by about 0.1 J/m², and made an oxide's far too high.", "The surface stress is rough: in our test on one face of a metal, it went from 0.8 to 1.9 N/m with the mesh and the thickness.", "The moments are sizes, for each element's outermost atoms, however deep those lie. Each is within a sphere whose radius is about 0.4 of its atom's shortest bond, so a change in that bond at the face changes the value by that alone.", "The cut breaks 4.8 Eu–O (2.39 Å) bonds per nm², for the two new faces together.", "The slab is bare and stoichiometric. A learned potential (PET-OMat) chose its cut and starting positions, from which r²SCAN relaxed it. A reconstruction may have been missed, and no other thickness was tried.", "The values leave out spin–orbit coupling.", "The remaining notes are on the crystal's structure and ground state.", "r²SCAN can make the volume of a compound of divalent Eu 5% too small. It also binds trivalent Eu too weakly, by about 0.6 eV for each Eu atom beyond its usual error, in our test against measurement.", "r²SCAN can give a metal moments that are too large, or that the real one lacks, and can choose the wrong order."], "caution": "Some of these results are doubtful; see the notes after them.", "structure": {"cell": {"a": 5.169, "b": 7.976, "c": 8.287, "alpha": 61.48, "beta": 74.55, "gamma": 85.27}, "sites": [["Eu", "2i", 0.0646, 0.2506, 0.5178], ["Cu", "1a", 0, 0, 0], ["Te", "2i", 0.4932, 0.729, 0.1482], ["S", "2i", 0.2609, 0.7443, 0.7556], ["O", "2i", 0.1567, 0.5835, 0.7435], ["O", "2i", 0.1367, 0.7421, 0.937], ["O", "2i", 0.1888, 0.9191, 0.5957], ["O", "2i", 0.2538, 0.9288, 0.1486], ["O", "2i", 0.2677, 0.5627, 0.3858], ["O", "2i", 0.2635, 0.1796, 0.7714], ["O", "2i", 0.4454, 0.2642, 0.2726]], "relaxed_in": "r²SCAN", "starting_structure": "a measured one from the Crystallography Open Database", "slab": {"atoms": 42, "thickness_A": 14.0, "surface_cell": {"a": 5.17, "b": 8.29, "gamma": 105.4}}}, "values": {"surface_energy_J_per_m2": 0.34, "work_function_eV": 6.71, "tensile_surface_stress_averaged_over_directions_N_per_m": 0.0, "outer_atoms_move_out_from_slab_middle_A": {"O": -0.18}, "moment_within_spheres_of_topmost_atoms_μB": {"Eu": 6.11, "Cu": 0.45}, "their_moment_within_spheres_in_the_crystal_μB": {"Eu": 6.09, "Cu": 0.5}}, "ground_state": {"method": "r²SCAN", "program": "dft", "energy_above_hull_meV_per_atom": 0, "magnetic_order": "ferromagnetic", "kind_of_order_is_decided_in_this_method": false}, "notes_on_the_results": {"notes": ["The atoms of so soft a crystal can stay where the learned potential left them, with forces under the limit, so the outer atoms' moves are unsure.", "The remaining notes are on the crystal's structure and ground state.", "Its Eu has a moment of about 6 μB, which marks it as trivalent, or nearly so. The real trivalent ion has no moment in its ground state, since its orbital moment, which is left out here, cancels its spin. r²SCAN also puts its one empty majority-spin 4f level at or just above the Fermi level, which closes any real gap or makes it far too narrow.", "The magnetic order is undecided, since the lowest states are too close to rank with confidence.", "The ground state's Fermi level lies about 0.2 eV below a gap of about 1.0 eV, with 2 holes between them for every 21 atoms. r²SCAN puts europium's filled 4f states too high, which often closes a gap, and then makes its magnetic order unreliable. In that functional the crystal's electrons nearly fill whole bands, so the real one may well be a semiconductor."]}, "run_times": {"this_property": ["The learned potential PET-OMat, first guess at the structure, which DFT may not use (21 atoms): 14 s on 4 vCPUs (AMD EPYC).", "The learned potential PET-OMat, screening and relaxations of candidate slabs, 3 runs (at most 96 atoms): from 2.6 min (1 face) to 7.7 min (14 faces) on 16 vCPUs, summing to 14 min.", "r²SCAN relaxation in a fixed cell, 4 runs (spin-polarised, cell with vacuum): from 2.5 min (42 atoms, 35 k-points, 8 steps) to 8.3 min (84 atoms, 20 k-points, 8 steps) on 16 vCPUs (AMD EPYC), summing to 18 min.", "r²SCAN single point, 8 runs (spin-polarised): from 2.5 min (42 atoms, 77 k-points, cell with vacuum) to 7.7 min (84 atoms, 42 k-points, cell with vacuum) on 16 vCPUs, summing to 34 min.", "r²SCAN single point with band energies (42 atoms, 77 k-points, bands at 29 k-points, spin-polarised, cell with vacuum): 4.0 min on 16 vCPUs (AMD EPYC).", "Together these used 19 vCPU-hours.", "These runs were for 4 cuts of its faces together."]}}